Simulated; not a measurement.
{"material": "amorphous SiO₂/largely crystalline HfO₂ with an oxide layer of 75% Ti and 25% Ho", "family": "dipole layers between amorphous silica and largely crystalline hafnia", "design": {"dopant": "Ho", "codopant": "Ti", "share": 75}, "added_cations_1e14_per_cm2": {"Ho": 1.81, "Ti": 5.44}, "method": "Learned potentials made this structure. NEP89 quenched the two films, and PET-MAD relaxed them, and then, with every mass set to 25 u, melted the middle of the stack at 5000 K, held it at 3200 K for 4.5 ps, cooled it to 1400 K in 9 ps and then to 100 K, and relaxed it. r²SCAN in our DFT code at 500 eV (PAW, Γ point, dipole correction) then relaxed it for up to 12 steps, towards 0.12 eV/Å. Atoms tagged 0 stayed where the potentials put them, and those tagged 2 moved as one body. The undoped stacks' and crystalline oxides' values were calculated beforehand in our DFT code, with the same PAW files. A threshold shift is the vacuum step of a blank, which is the same stack with a layer of HfO₂, less this stack's. The learned potential is poor for open 4f shells, so it melted Y in place of Ho, and only the DFT relaxation tells the two apart. There Ho is trivalent, with its 4f electrons held in the core, so their levels are left out of the gap.", "check_against_measurements": "This method missed its check: for six elements, differences between mean shifts were 0.32 V off, where 0.25 was allowed and predicting no change gives 0.44. That supports a large change's direction, and not its size. The other quantities are unchecked. No measured shift was compared for Ho. Measured with Ti alone, in other stacks: about +0.25 V for 1 nm of its oxide (Maeng et al., Applied Physics Letters 96, 082905, 2010).", "limits": "There is no silicon channel, gate metal or fixed charge, and the layer was put at the interface by hand. The potentials have no explicit long-range electrostatics. PET-MAD's energies favour large dipoles more than r²SCAN's do, so it probably exaggerates differences between layers. The slab's free faces can set its gap. The melt's height is fixed by an assumed volume for each oxide, which the added thickness mostly repeats.", "note": "This is one small glass. Its step scatters from glass to glass by 0.6 to 1.2 V, depending on the layer, so only the mean of many is a prediction. A state's shares are as our DFT code divides it among the atoms, and another division would give other shares.", "caution": "Some of these results are doubtful; see the notes after them.", "zero_of_the_shifts": "The blank only adds HfO₂ to HfO₂, which should shift nothing, yet its vacuum step lies 0.26 ± 0.05 V from that of the stack with no layer, for an unknown cause. So the zero of these shifts is unsure by about that much, and those from the blank were mostly more negative than the measured ones. This layer's mean shift is negative from the blank and positive from the stack with no layer, so the calculation doesn't show which way it moves a threshold.", "threshold_shift_of_all_cells_V": {"mean": -0.212, "standard_error": 0.063, "cells": 127, "mean_from_the_stack_with_no_layer": 0.057}, "r2SCAN": {"vacuum_step_hafnia_less_silica_eV": -0.669, "slab_gap_eV": 2.715, "highest_filled_state_shares": {"Si": 0.0, "O": 0.94, "Hf": 0.06, "Ti": 0.0, "Ho": 0.0}, "lowest_empty_state_shares": {"Si": 0.01, "O": 0.19, "Hf": 0.01, "Ti": 0.79, "Ho": 0.0}, "threshold_shift_V": -0.704, "largest_force_left_eV_per_angstrom": 0.089, "dopants": {"Ho": {"effective_coordination_number": 5.03, "oxygen_bond_angstrom": 2.245, "share_of_its_oxygens_on_Si": 0.6, "share_of_its_oxygens_on_Hf": 0.3}, "Ti": {"effective_coordination_number": 4.3, "oxygen_bond_angstrom": 1.884, "share_of_its_oxygens_on_Si": 0.26, "share_of_its_oxygens_on_Hf": 0.65}}, "Si_O_Si_bridges": 42, "oxygens_on_one_Si": 12, "O_O_bonds": 0}, "structure_from_the_learned_potentials": {"cell_angstrom": [10.5, 10.5, 29.0], "elements": "Si Si Si O Si O Si O O O O Si Si Si Si O O Si O Si Si O O Si O Si O O Si O O Si O Si O Si Si O Si Si Si O O O O O O O O Si O O O O Si O O O O O O O O O O O O O O O O O O Hf Hf O O O O O O O O O Hf O O O O O O O O Hf O O O Hf O Hf O O Hf O Hf Hf Hf O O O Hf O O Hf Hf O O Hf O O Hf Hf O O O Hf Hf O O Hf Hf O Hf O O O O Hf Hf O O Hf O O Ti O O Ti Ti O O O O O O O Ho O Ti Ti Ho O O O O O Ti", "tags": "10111100011101110101110110100110100001000111000001010100100100000101011121111211211122212221211122121122112222222211222211212111121121211212122111111111111111111111111", "positions_angstrom": [[3.6, 6.004, 11.208], [4.583, 10.281, 6.232], [6.33, 6.833, 11.347], [10.398, 7.852, 12.911], [7.85, 1.918, 13.863], [8.336, 3.922, 10.204], [7.96, 3.932, 8.618], [3.571, 0.845, 5.474], [2.392, 4.998, 7.736], [9.736, 10.181, 12.146], [6.058, 6.943, 9.772], [0.274, 8.948, 11.794], [2.43, 1.911, 5.991], [1.421, 2.968, 14.799], [4.247, 3.206, 10.473], [1.814, 9.431, 11.752], [4.439, 0.126, 7.835], [1.664, 2.49, 11.833], [9.932, 1.533, 7.49], [8.59, 5.151, 11.255], [9.433, 1.105, 11.378], [4.78, 6.931, 11.937], [4.771, 2.489, 9.013], [3.003, 10.48, 11.466], [4.545, 4.773, 10.628], [3.667, 1.329, 8.637], [3.07, 6.678, 9.841], [2.744, 3.464, 5.563], [8.448, 7.494, 6.789], [2.479, 5.746, 12.284], [9.718, 9.101, 15.717], [3.612, 7.319, 6.519], [1.234, 3.316, 13.171], [7.721, 10.218, 6.051], [0.664, 5.128, 5.87], [2.115, 6.365, 8.568], [6.062, 6.389, 8.258], [8.409, 1.891, 12.334], [2.249, 4.91, 6.111], [8.604, 1.15, 8.344], [9.87, 1.815, 5.887], [2.588, 3.185, 10.691], [10.452, 8.506, 10.289], [8.778, 6.481, 10.3], [9.361, 3.34, 5.549], [0.924, 1.578, 5.422], [7.606, 2.42, 8.159], [9.434, 7.773, 8.067], [8.337, 8.736, 5.749], [9.936, 7.229, 9.468], [4.711, 6.505, 7.398], [4.887, 2.418, 11.736], [7.852, 10.403, 7.663], [0.555, 10.122, 17.772], [9.651, 4.77, 6.293], [9.295, 4.494, 7.866], [0.646, 6.215, 9.192], [6.132, 10.405, 5.705], [3.072, 6.178, 5.463], [9.719, 5.031, 12.337], [4.128, 8.732, 5.933], [7.008, 7.414, 7.483], [8.808, 6.131, 5.959], [6.715, 4.896, 8.247], [2.352, 7.602, 7.529], [0.6, 1.739, 15.38], [8.712, 0.802, 5.307], [2.635, 1.289, 12.435], [2.51, 1.845, 7.618], [8.866, 0.833, 9.901], [7.084, 5.488, 11.889], [3.049, 0.582, 9.957], [8.697, 1.726, 23.619], [3.236, 7.196, 19.53], [9.791, 0.569, 16.322], [7.405, 3.859, 18.668], [9.871, 8.898, 20.057], [8.667, 3.477, 21.665], [9.558, 5.159, 20.042], [10.17, 3.427, 18.197], [1.012, 8.712, 23.693], [8.45, 1.008, 17.663], [7.668, 1.852, 20.001], [7.993, 8.718, 18.43], [4.822, 5.214, 22.149], [8.701, 8.719, 23.629], [8.664, 10.466, 21.673], [0.904, 4.39, 15.439], [5.941, 3.468, 21.853], [3.451, 1.719, 23.631], [8.67, 6.976, 21.664], [4.81, 2.011, 20.015], [0.697, 6.971, 21.864], [3.278, 3.347, 19.495], [4.632, 5.264, 20.015], [7.092, 6.681, 19.231], [3.453, 8.71, 23.619], [7.411, 6.968, 23.245], [2.475, 7.967, 17.677], [10.077, 5.223, 22.15], [4.848, 3.569, 18.136], [4.876, 8.441, 19.929], [7.406, 3.472, 23.245], [3.418, 6.948, 21.671], [8.994, 7.086, 19.489], [6.208, 1.967, 18.619], [10.077, 8.718, 22.162], [3.412, 10.471, 21.674], [3.412, 3.459, 21.665], [3.451, 5.206, 23.625], [10.078, 1.72, 22.157], [1.01, 1.72, 23.688], [1.008, 5.22, 23.683], [7.409, 10.47, 23.253], [8.458, 0.017, 19.48], [2.248, 1.666, 19.57], [0.689, 3.47, 21.867], [2.162, 10.466, 23.263], [6.262, 8.716, 23.677], [0.69, 10.467, 21.879], [0.998, 4.672, 17.582], [5.933, 5.33, 18.455], [6.256, 5.219, 23.674], [2.506, 3.36, 17.428], [8.698, 5.227, 23.616], [3.633, 7.381, 16.135], [4.255, 3.671, 16.182], [5.206, 9.212, 16.795], [6.148, 4.874, 16.349], [2.161, 6.962, 23.256], [0.602, 8.168, 16.901], [8.544, 0.765, 14.735], [4.82, 1.72, 22.155], [6.466, 9.387, 14.351], [6.258, 1.725, 23.678], [10.085, 1.339, 20.017], [5.557, 1.678, 16.592], [4.829, 8.714, 22.152], [1.276, 0.008, 19.715], [5.936, 10.469, 21.869], [5.19, 3.784, 14.206], [2.161, 3.466, 23.254], [5.943, 6.964, 21.854], [2.155, 5.313, 19.145], [5.538, 0.116, 15.564], [0.341, 1.88, 11.172], [3.039, 2.693, 14.823], [6.037, 8.658, 18.479], [4.58, 2.111, 13.519], [4.811, 6.948, 17.855], [6.342, 10.428, 18.968], [7.986, 3.429, 14.451], [10.27, 6.627, 17.83], [1.556, 7.312, 15.393], [2.069, 8.711, 20.034], [6.277, 1.467, 13.888], [8.419, 8.452, 13.977], [6.891, 8.119, 12.169], [6.864, 4.858, 14.67], [8.928, 3.349, 19.582], [0.825, 5.844, 13.576], [4.184, 7.949, 14.302], [4.406, 9.863, 11.917], [7.698, 6.424, 14.558], [3.489, 5.457, 16.004], [4.173, 0.384, 14.512], [5.217, 8.736, 13.128]]}, "structure_after_r2SCAN": {"cell_angstrom": [10.5, 10.5, 29.0], "elements": "Si Si Si O Si O Si O O O O Si Si Si Si O O Si O Si Si O O Si O Si O O Si O O Si O Si O Si Si O Si Si Si O O O O O O O O Si O O O O Si O O O O O O O O O O O O O O O O O O Hf Hf O O O O O O O O O Hf O O O O O O O O Hf O O O Hf O Hf O O Hf O Hf Hf Hf O O O Hf O O Hf Hf O O Hf O O Hf Hf O O O Hf Hf O O Hf Hf O Hf O O O O Hf Hf O O Hf O O Ti O O Ti Ti O O O O O O O Ho O Ti Ti Ho O O O O O Ti", "tags": "10111100011101110101110110100110100001000111000001010100100100000101011121111211211122212221211122121122112222222211222211212111121121211212122111111111111111111111111", "positions_angstrom": [[3.672, 6.039, 11.176], [4.583, 10.281, 6.232], [6.396, 6.858, 11.328], [10.479, 7.845, 12.837], [7.993, 1.964, 13.801], [8.351, 3.951, 10.195], [7.96, 3.932, 8.618], [3.571, 0.845, 5.474], [2.392, 4.998, 7.736], [9.84, 10.196, 12.102], [6.099, 6.956, 9.759], [0.37, 8.957, 11.748], [2.43, 1.911, 5.991], [1.578, 3.027, 14.7], [4.288, 3.246, 10.433], [1.918, 9.407, 11.751], [4.439, 0.126, 7.835], [1.729, 2.499, 11.771], [9.932, 1.533, 7.49], [8.639, 5.173, 11.242], [9.523, 1.114, 11.329], [4.849, 6.967, 11.897], [4.771, 2.489, 9.013], [3.062, 10.494, 11.428], [4.604, 4.81, 10.572], [3.667, 1.329, 8.637], [3.088, 6.696, 9.822], [2.744, 3.464, 5.563], [8.448, 7.494, 6.789], [2.564, 5.756, 12.256], [9.879, 9.124, 15.573], [3.612, 7.319, 6.519], [1.316, 3.356, 13.087], [7.721, 10.218, 6.051], [0.664, 5.128, 5.87], [2.115, 6.365, 8.568], [6.062, 6.389, 8.258], [8.534, 1.944, 12.27], [2.249, 4.91, 6.111], [8.604, 1.15, 8.344], [9.87, 1.815, 5.887], [2.642, 3.219, 10.643], [10.545, 8.532, 10.236], [8.808, 6.524, 10.312], [9.361, 3.34, 5.549], [0.924, 1.578, 5.422], [7.606, 2.42, 8.159], [9.434, 7.773, 8.067], [8.337, 8.736, 5.749], [9.965, 7.251, 9.463], [4.711, 6.505, 7.398], [4.967, 2.453, 11.662], [7.852, 10.403, 7.663], [0.793, 10.137, 17.591], [9.651, 4.77, 6.293], [9.295, 4.494, 7.866], [0.648, 6.204, 9.19], [6.132, 10.405, 5.705], [3.072, 6.178, 5.463], [9.784, 5.048, 12.303], [4.128, 8.732, 5.933], [7.008, 7.414, 7.483], [8.808, 6.131, 5.959], [6.715, 4.896, 8.247], [2.352, 7.602, 7.529], [0.789, 1.779, 15.271], [8.712, 0.802, 5.307], [2.688, 1.299, 12.382], [2.51, 1.845, 7.618], [8.896, 0.815, 9.884], [7.134, 5.508, 11.895], [3.012, 0.579, 9.919], [8.927, 1.747, 23.438], [3.447, 7.194, 19.372], [10.0, 0.583, 16.188], [7.602, 3.86, 18.496], [10.114, 8.918, 19.863], [8.897, 3.498, 21.483], [9.798, 5.172, 19.85], [10.351, 3.415, 18.023], [1.242, 8.733, 23.511], [8.679, 1.03, 17.524], [7.858, 1.864, 19.848], [8.194, 8.732, 18.283], [5.051, 5.236, 21.968], [8.93, 8.74, 23.447], [8.894, 10.487, 21.491], [1.069, 4.451, 15.346], [6.171, 3.489, 21.671], [3.681, 1.74, 23.45], [8.9, 6.998, 21.482], [5.017, 2.029, 19.836], [0.927, 6.992, 21.682], [3.48, 3.369, 19.333], [4.844, 5.299, 19.844], [7.321, 6.683, 19.065], [3.682, 8.731, 23.438], [7.641, 6.989, 23.064], [2.64, 7.936, 17.537], [10.307, 5.244, 21.969], [5.046, 3.602, 17.975], [5.108, 8.463, 19.761], [7.635, 3.493, 23.064], [3.648, 6.969, 21.49], [9.212, 7.101, 19.33], [6.409, 1.998, 18.449], [10.307, 8.739, 21.981], [3.641, 10.492, 21.493], [3.642, 3.48, 21.484], [3.68, 5.227, 23.444], [10.307, 1.741, 21.976], [1.24, 1.742, 23.506], [1.237, 5.242, 23.502], [7.638, 10.491, 23.072], [8.657, 0.035, 19.327], [2.447, 1.698, 19.39], [0.919, 3.491, 21.685], [2.392, 10.487, 23.081], [6.491, 8.737, 23.495], [0.92, 10.489, 21.698], [1.142, 4.726, 17.485], [6.15, 5.352, 18.304], [6.486, 5.24, 23.493], [2.692, 3.455, 17.274], [8.927, 5.248, 23.434], [3.813, 7.442, 15.997], [4.423, 3.75, 16.048], [5.33, 9.225, 16.642], [6.339, 4.915, 16.207], [2.39, 6.983, 23.074], [0.787, 8.193, 16.734], [8.698, 0.806, 14.647], [5.05, 1.741, 21.974], [6.632, 9.455, 14.244], [6.488, 1.746, 23.497], [10.29, 1.358, 19.839], [5.731, 1.717, 16.431], [5.058, 8.735, 21.971], [1.502, 0.02, 19.547], [6.166, 10.49, 21.687], [5.372, 3.834, 14.075], [2.391, 3.487, 23.072], [6.173, 6.986, 21.673], [2.339, 5.346, 19.028], [5.676, 0.149, 15.451], [0.422, 1.886, 11.082], [3.2, 2.763, 14.689], [6.232, 8.675, 18.317], [4.73, 2.169, 13.44], [5.016, 6.968, 17.694], [6.545, 10.454, 18.752], [8.152, 3.471, 14.389], [10.454, 6.638, 17.644], [1.733, 7.373, 15.218], [2.327, 8.747, 19.865], [6.425, 1.513, 13.787], [8.552, 8.495, 13.9], [6.99, 8.152, 12.102], [7.032, 4.911, 14.539], [9.124, 3.338, 19.42], [0.911, 5.874, 13.506], [4.318, 8.07, 14.176], [4.511, 9.926, 11.775], [7.875, 6.49, 14.459], [3.709, 5.53, 15.795], [4.327, 0.401, 14.363], [5.35, 8.858, 13.027]]}, "notes_on_the_results": {"known_limit": "Where our DFT code holds a lanthanide's 4f shell in the core, it uses pslibrary's PAW files with an added f projector. That projector was set by agreement with VASP, so a repeat in VASP isn't wholly independent. "}, "run_times": ["melt and quench of 2 cells with the learned potential PET-MAD, 64 runs (167 atoms): 1,998 to 6,622 s each on 4 vCPUs (AMD EPYC, Intel Xeon).", "r²SCAN relaxation in our DFT code, 128 runs (167 atoms): 124 to 1,223 s each on 16 vCPUs (AMD EPYC, Intel Xeon).", "HSE06 single point in our DFT code, 4 runs (167 atoms): 518 to 1,206 s each on 16 vCPUs (AMD EPYC, Intel Xeon)."]}